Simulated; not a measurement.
{"formula": "MnAu6Zn2", "space_group": "C2/m", "property": "Bader charges", "method": {"name": "r²SCAN, with Bader's analysis of the density", "program": "our DFT code", "known_error": "In our tests on over 100 crystals, our DFT code's and VASP's mean charges of an element differed by 0.01 e in the median, and by about 0.3 e at most, in perchlorates, where our DFT code's match a calculation with all the electrons."}, "notes": ["Sites are numbered by element in the order of the structure's list, and are given only where an element's atoms differ by 0.05 e or more.", "A Bader charge is not an oxidation state: in a salt it's usually smaller, and in an alloy it also counts how the atoms share the space.", "Our own script averages the atoms' charges, and gives any maximum of the density on a bond between two like atoms of a non-metal or metalloid to those atoms.", "Electrons between the atoms, as in an electride, count as an atom's unless the density has a maximum there.", "The values leave out spin–orbit coupling.", "The remaining notes are on the crystal's structure and ground state.", "r²SCAN can give a metal moments that are too large, or that the real one lacks, and can choose the wrong order."], "values": {"mean_charges_e": {"Mn": 1.03, "Au": -0.36, "Zn": 0.58}, "charges_of_unlike_sites_e": {"Au1": -0.28, "Au2": -0.44, "Au3": -0.37}, "mean_basin_volumes_Å3": {"Mn": 11.2, "Au": 19.3, "Zn": 12.1}}, "structure": {"cell": {"a": 10.279, "b": 4.902, "c": 7.436, "beta": 126.01}, "sites": [["Mn", "2a", 0, 0, 0], ["Au", "4i", 0.0998, 0, 0.4324], ["Au", "4i", 0.3187, 0, 0.3022], ["Au", "4i", 0.443, 0, 0.7784], ["Zn", "4i", 0.2327, 0, 0.8854]], "relaxed_in": "r²SCAN", "starting_structure": "a calculated one from the Alexandria database"}, "ground_state": {"method": "r²SCAN", "program": "our DFT code", "energy_above_hull_meV_per_atom": 58, "magnetic_order": "antiferromagnetic"}, "run_times": {"this_property": ["Our DFT code, r²SCAN single point with Bader charges (18 atoms, 280 k-points, spin-polarised): 58 s on 16 vCPUs (Intel Xeon)."]}}